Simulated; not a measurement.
{"formula": "PuOs2", "space_group": "P6_3/mmc", "property": "relaxed structure and formation energy", "method": {"name": "r²SCAN", "program": "dft", "known_error": "On compounds of Pa to Cm in our tests, with or without rVV10, it missed over 50 measured formation enthalpies by 0.07 to 0.08 eV per atom and 147 volumes by 2.2% on average."}, "notes": ["A learned potential took the relaxation's first steps, and DFT finished it. No distortion of lower symmetry was looked for, except any that an order of spins or orbitals brings, so the crystal may be unstable against one.", "The values with spin–orbit coupling rest on a further run, with no atom moved and the spins started along c. All the others leave it out. With Pa to Cm we haven't tested the coupling's effect on the formation energy, which can differ much between functionals.", "The hull is built from a list of measured and predicted phases of these elements, in the same method. Most of those were relaxed by a learned potential and then loosely by DFT, which in a few left the potential's cell as it was.", "In our tests the cohesive energies of 22 transition metals missed by 0.4 eV per atom on average, and a compound carries its elements' errors in proportion.", "In our tests the cohesive energies of Th to Cm missed by up to 1 eV per atom.", "The density takes Pu's mass number as 244.", "The states at the Fermi level are averaged over about 0.1 eV.", "A label such as Os1 counts that element's sites, in the structure's order.", "A partly filled 5f shell has several states in r²SCAN, and a calculation can end in one that is up to 0.1 eV per atom above the lowest, with another gap and another ranking of the magnetic orders. In our tests, r²SCAN's volumes for metals with moments on plutonium ran from 6% too small to 10% too large.", "The moments on plutonium are the spins alone, without the orbital moment, which opposes the spin and is usually as large or larger. The real moments on plutonium, and their order, may be quite different, and in many such metals they vanish. With five 5f electrons plutonium's real moment is about 1 μB at most, and with six it is zero, so a larger spin here doesn't mean a larger real moment.", "Plutonium has no stable isotope, so this crystal is radioactive.", "DFT can miss strong correlation in the 5f bands of plutonium, so the real states at the Fermi level may be quite different.", "r²SCAN can give a metal moments that are too large, or that the real one lacks, and can choose the wrong order."], "structure": {"cell": {"a": 5.329, "c": 8.773}, "sites": [["Pu", "4f", "1/3", "2/3", 0.0688], ["Os", "2a", 0, 0, 0], ["Os", "6h", 0.8295, 0.659, 0.25]], "relaxed_in": "r²SCAN", "before_relaxation": {"source": "a calculated one from the Materials Project", "space_group": "P6_3/mmc", "cell": {"a": 5.346, "c": 8.743}, "sites": [["Pu", "4f", "1/3", "2/3", 0.0675], ["Os", "2a", 0, 0, 0], ["Os", "6h", 0.8291, 0.6582, 0.25]]}}, "values": {"formation_energy_eV_per_atom": -0.195, "energy_above_hull_meV_per_atom": 0, "cohesive_energy_eV_per_atom": 6.69, "band_gap_eV": 0.0, "states_at_fermi_level_per_eV_per_atom": 1.23, "unenhanced_sommerfeld_coefficient_mJ_per_K2_per_mol_of_atoms": 2.89, "density_g_per_cm3": 19.23, "volume_Å3_per_atom": 17.98, "magnetic_order": "ferrimagnetic", "kind_of_order_is_decided_in_this_method": true, "net_moment_μB_per_formula_unit": 4.07, "formation_energy_with_spin_orbit_eV_per_atom": -0.267, "band_gap_with_spin_orbit_eV": 0.0, "states_at_fermi_level_with_spin_orbit_per_eV_per_atom": 1.12, "dimensions_of_bonding": 3, "is_polar": false, "nearest_neighbours_Å": {"Os–Os": 2.6, "Pu–Os": 3.1}, "neighbours": {"Pu": "12 Os (6 at 3.10, 3 at 3.14 and 3 at 3.18 Å) and 4 Pu (1 at 3.18 and 3 at 3.30 Å)", "Os1": "6 Os at 2.70 Å and 6 Pu at 3.14 Å [icosahedron]", "Os2": "6 Os (2 at 2.60, 2 at 2.70 and 2 at 2.73 Å) and 6 Pu (4 at 3.10 and 2 at 3.18 Å) [icosahedron]"}, "lowest_mixture_of_other_formulas": [{"formula": "Pu5Os3", "space_group": "I4/mcm", "share_of_atoms": 0.533, "formation_energy_eV_per_atom": -0.141}, {"formula": "Os", "share_of_atoms": 0.467}], "energy_above_that_mixture_meV_per_atom": -120}, "measured": ["Measured: density 19.2 g/cm³ (MgZn2 type, X-ray).", "Measured on PuOs2 (Fd-3m): volume 17.79 Å³/atom (diffraction)."], "notes_on_the_results": {"notes": ["The formation energy is relative to distorted δ-Pu (not its usual form, antiferromagnetic in r²SCAN, unlike the real metal) and hcp Os.", "Another structure of this formula, a measured one (COD 2300520) in space group Fd-3m, lies 44 meV per atom above the crystal.", "The relaxed crystal is itself among the listed phases, and the Materials Project or the COD lists a sample in its space group."]}, "run_times": {"relaxation_and_ground_state": ["r²SCAN single point, 7 runs (12 atoms, spin-polarised): from 35 s (75 k-points) to 92 s (196 k-points, light settings) on 4 vCPUs (AMD EPYC), summing to 7.5 min.", "r²SCAN single point, 7 runs (spin-polarised): from 37 s (12 atoms, 600 k-points) to 3.3 min (48 atoms, 48 k-points, light settings) on 16 vCPUs (AMD EPYC), summing to 9.3 min.", "r²SCAN relaxation, 2 runs (12 atoms, 245 k-points, spin-polarised): 1.7 min (7 steps) and 2.4 min (6 steps) on 16 vCPUs (AMD EPYC).", "r²SCAN single point with band energies (12 atoms, 600 k-points, bands at 112 k-points, spin-polarised): 53 s on 16 vCPUs (AMD EPYC).", "r²SCAN single point with density of states (12 atoms, 144 k-points, 1,152-point k-mesh for the density of states, spin-polarised): 28 s on 16 vCPUs (AMD EPYC).", "r²SCAN+SOC single point with density of states (12 atoms, 144 k-points, 1,152-point k-mesh for the density of states): 5.3 min on 16 vCPUs (AMD EPYC).", "Together these used 5.8 vCPU-hours."]}}